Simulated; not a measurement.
{"formula": "Fe2CoPd5", "space_group": "Pbam", "property": "electric field gradients and quadrupole couplings", "method": {"name": "r²SCAN", "program": "our DFT code", "known_error": "In our tests on 74 crystals, none a known magnet or with a U, 83 quadrupole couplings lay typically 10% from the measured ones, but small ones can be far off, and in four salts with nearly degenerate d orbitals Fe's Mössbauer splittings were mostly 1.6 to 3 times too large."}, "notes": ["The gradients are for atoms at rest. Vzz is the tensor's principal value of largest size. A coupling is the size of eQVzz/h, for the isotope's tabulated quadrupole moment Q (Stone, IAEA, INDC(NDS)-0833, 2021). A site's number counts its element's sites in the structure's order.", "The gradients are those of the magnetic state, whose order, uneven filling of the orbitals or slight distortion can give a site a gradient or an asymmetry that the structure's symmetry forbids. Where it makes a site's atoms differ, the largest is given. An NQR line leaves out the hyperfine field of that order, which would split it.", "The remaining notes are on the crystal's structure and ground state.", "r²SCAN puts the magnetic metals Cr, Fe and Co too low in energy beside many of their compounds, so one that has been made can seem unstable, most of all where that element is among its competing phases.", "r²SCAN can give a metal moments that are too large, or that the real one lacks, and can choose the wrong order."], "caution": "Some of these results are doubtful; see the notes after them.", "values": {"sites": {"Fe": {"Vzz_1e21_V_per_m2": -0.37, "asymmetry": 0.63}, "Co": {"Vzz_1e21_V_per_m2": -1.22, "asymmetry": 0.77, "Vzz_axis": "at 47° to its shortest bond (to Pd)", "isotope": "59Co", "quadrupole_coupling_size_MHz": 12.4, "highest_NQR_line_MHz": 2.49}, "Pd1": {"Vzz_1e21_V_per_m2": 2.4, "asymmetry": 0.84, "isotope": "105Pd", "quadrupole_coupling_size_MHz": 38.3, "highest_NQR_line_MHz": 10.4}, "Pd2": {"Vzz_1e21_V_per_m2": -2.18, "asymmetry": 0.77, "isotope": "105Pd", "quadrupole_coupling_size_MHz": 34.8, "highest_NQR_line_MHz": 9.56}, "Pd3": {"Vzz_1e21_V_per_m2": -2.67, "asymmetry": 0.2, "isotope": "105Pd", "quadrupole_coupling_size_MHz": 42.6, "highest_NQR_line_MHz": 12.7}}}, "structure": {"cell": {"a": 5.4, "b": 10.804, "c": 3.81}, "sites": [["Fe", "4g", 0.2485, 0.1217, 0], ["Co", "2b", 0, 0, 0.5], ["Pd", "2d", 0, 0.5, 0.5], ["Pd", "4g", 0.2378, 0.8801, 0], ["Pd", "4h", 0.0131, 0.2455, 0.5]], "relaxed_in": "r²SCAN", "starting_structure": "a calculated one from the Alexandria database"}, "ground_state": {"method": "r²SCAN", "program": "our DFT code", "energy_above_hull_meV_per_atom": 36, "magnetic_order": "ferromagnetic"}, "notes_on_the_results": {"notes": ["By Löwdin's projections, Co's d orbitals hold 7.66 electrons, and dxy + dx²−y² − (dxz + dyz)/2 − dz² is +0.02, with z along the axis of Vzz. These counts move charge from anions to cations, so they compare only between sites with like neighbours, and to about 0.03 electron. A positive imbalance makes Vzz more positive, but uneven p orbitals, which aren't counted, often outweigh it.", "The gradient at Pd1, Pd2 and Pd3 is what is left of large parts that cancel. In our repeats of gradients over 0.3 × 10²¹ V/m² that passed our other checks, our DFT code's and VASP's sizes differed by over a quarter at 3 of 36 sites of Pd and 12 of 55 of Pt.", "At Fe, Pd1, Pd2 and Pd3, a coarser mesh of k-points may change the gradient by up to a quarter, or by 0.04 × 10²¹ V/m² where it is small.", "Where the asymmetry is near 1, Vzz's sign and axis say little."]}, "run_times": {"this_property": ["Our DFT code, r²SCAN single point with electric field gradients, 2 runs (16 atoms, spin-polarised): 48 s (420 k-points) and 3.4 min (840 k-points) on 16 vCPUs.", "Our DFT code, r²SCAN single point (16 atoms, 420 k-points, spin-polarised): 2.7 min on 16 vCPUs (Intel Xeon).", "Together these used 1.8 vCPU-hours."]}}